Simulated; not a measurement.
{"material": "amorphous SiO₂/largely crystalline HfO₂ with an oxide layer of 75% W and 25% Lu", "family": "dipole layers between amorphous silica and largely crystalline hafnia", "design": {"dopant": "Lu", "codopant": "W", "share": 75}, "added_cations_1e14_per_cm2": {"Lu": 1.81, "W": 5.44}, "method": "Learned potentials made this structure. NEP89 quenched the two films, and PET-MAD relaxed them, and then, with every mass set to 25 u, melted the middle of the stack at 5000 K, held it at 3200 K for 4.5 ps, cooled it to 1400 K in 9 ps and then to 100 K, and relaxed it. r²SCAN at 500 eV (PAW, Γ point, dipole correction) then relaxed it for up to 12 steps, towards 0.12 eV/Å. Atoms tagged 0 stayed where the potentials put them, and those tagged 2 moved as one body. The undoped stacks' and crystalline oxides' values were calculated beforehand in the DFT code, with the same PAW files. A threshold shift is the vacuum step of a blank, which is the same stack with a layer of HfO₂, less this stack's.", "check_against_measurements": "This method missed its check: for six elements, differences between mean shifts were 0.32 V off, where 0.25 was allowed and predicting no change gives 0.44. That supports a large change's direction, and not its size. The other quantities are unchecked. No measured shift was compared for Lu. No measured shift was compared for W.", "limits": "There is no silicon channel, gate metal or fixed charge, and the layer was put at the interface by hand. The potentials have no explicit long-range electrostatics. PET-MAD's energies favour large dipoles more than r²SCAN's do, so it probably exaggerates differences between layers. The slab's free faces can set its gap. The melt's height is fixed by an assumed volume for each oxide, which the added thickness mostly repeats.", "note": "This is one small glass. Its step scatters from glass to glass by 0.6 to 1.2 V, depending on the layer, so only the mean of many is a prediction. A state's shares are as the DFT code divides it among the atoms, and another division would give other shares.", "zero_of_the_shifts": "The blank only adds HfO₂ to HfO₂, which should shift nothing, yet its vacuum step lies 0.26 ± 0.05 V from that of the stack with no layer, for an unknown cause. So the zero of these shifts is unsure by about that much, and those from the blank were mostly more negative than the measured ones. This layer's mean shift is negative from the blank and positive from the stack with no layer, so the calculation doesn't show which way it moves a threshold.", "threshold_shift_of_all_cells_V": {"mean": -0.038, "standard_error": 0.074, "cells": 126, "mean_from_the_stack_with_no_layer": 0.243}, "r2SCAN": {"vacuum_step_hafnia_less_silica_eV": -2.655, "slab_gap_eV": 2.437, "highest_filled_state_shares": {"O": 0.92, "Si": 0.03, "Hf": 0.0, "W": 0.0, "Lu": 0.05}, "lowest_empty_state_shares": {"O": 0.38, "Si": 0.0, "Hf": 0.02, "W": 0.59, "Lu": 0.01}, "threshold_shift_V": 1.062, "largest_force_left_eV_per_angstrom": 0.076, "dopants": {"Lu": {"effective_coordination_number": 5.46, "oxygen_bond_angstrom": 2.193, "share_of_its_oxygens_on_Si": 0.5, "share_of_its_oxygens_on_Hf": 0.0}, "W": {"effective_coordination_number": 4.1, "oxygen_bond_angstrom": 1.803, "share_of_its_oxygens_on_Si": 0.12, "share_of_its_oxygens_on_Hf": 0.38}}, "Si_O_Si_bridges": 44, "oxygens_on_one_Si": 8, "O_O_bonds": 0}, "structure_from_the_learned_potentials": {"cell_angstrom": [10.5, 10.5, 30.0], "elements": "O O O Si O O Si O O Si Si Si O O Si Si O Si O Si O Si Si Si O O Si O Si O O O Si Si O O Si O O Si O O Si O O O O O O O O O O Si O Si Si O O Si O O O O O O O O Si O O O O O O O Hf Hf Hf Hf Hf Hf O Hf O Hf O O O O Hf O Hf O O O Hf O O Hf O O O O O O Hf Hf O O O O Hf Hf O O O O O O O O O O Hf O O O O O Hf Hf Hf Hf O Hf O Hf O O O O O Hf W O O W O O O O W Lu O O O O O O O Lu O O O W O W W O O O O", "tags": "10010000100000111011110111110010001010000100001011110011000110000111010121122221211111121222112222112211111121212121211121222121221122221212122111111111111111111111111111111", "positions_angstrom": [[9.544, 1.288, 14.588], [1.394, 6.51, 7.302], [8.62, 4.161, 5.044], [0.577, 6.379, 10.784], [8.257, 10.079, 8.584], [5.277, 7.773, 5.516], [3.845, 8.242, 6.084], [9.301, 0.424, 6.483], [5.06, 8.352, 9.993], [4.896, 7.31, 8.795], [1.675, 0.043, 8.67], [8.517, 4.153, 8.172], [9.757, 8.275, 7.216], [2.667, 0.768, 7.633], [8.297, 10.276, 10.23], [7.087, 2.463, 10.917], [5.721, 2.165, 11.763], [6.628, 7.547, 6.37], [4.406, 5.939, 9.511], [2.804, 0.124, 11.649], [4.043, 2.122, 9.76], [0.168, 9.157, 12.112], [4.367, 3.67, 6.087], [5.548, 8.999, 11.384], [9.742, 9.175, 13.483], [10.129, 5.168, 11.28], [8.498, 5.113, 11.115], [0.564, 7.607, 11.871], [2.022, 5.938, 5.919], [6.277, 7.185, 7.937], [9.69, 9.675, 10.896], [3.202, 4.806, 5.953], [3.911, 0.792, 6.622], [8.727, 9.536, 7.134], [6.521, 2.69, 9.39], [3.847, 7.892, 7.688], [9.415, 5.37, 15.948], [3.892, 2.138, 5.664], [4.679, 3.568, 7.676], [0.535, 7.675, 8.022], [0.061, 2.708, 6.213], [8.206, 1.308, 10.753], [7.195, 4.681, 5.715], [7.486, 8.92, 6.302], [1.434, 8.998, 8.266], [0.747, 5.16, 5.202], [1.086, 4.89, 19.614], [3.81, 9.864, 5.842], [0.023, 7.054, 9.418], [6.981, 9.652, 10.936], [5.978, 8.238, 12.74], [3.088, 1.666, 12.102], [7.202, 4.192, 7.253], [10.064, 4.243, 5.864], [7.925, 6.375, 11.894], [3.597, 5.652, 10.92], [5.148, 2.332, 8.605], [7.341, 6.294, 5.654], [0.371, 0.977, 8.469], [4.196, 2.564, 11.318], [2.264, 0.046, 10.14], [2.702, 7.331, 5.33], [9.688, 4.899, 7.315], [8.979, 2.593, 8.289], [5.714, 4.137, 5.237], [2.025, 5.752, 10.536], [3.929, 4.139, 11.441], [8.257, 5.002, 9.502], [9.943, 1.676, 7.337], [3.918, 6.672, 12.084], [5.21, 1.019, 7.618], [4.237, 9.891, 11.828], [9.894, 0.8, 24.956], [4.654, 4.183, 19.23], [6.46, 7.53, 15.202], [1.145, 3.193, 22.94], [2.897, 4.61, 23.421], [1.145, 1.948, 24.527], [8.15, 7.192, 24.531], [6.386, 5.426, 19.376], [6.397, 4.612, 23.42], [8.125, 2.931, 20.796], [8.284, 4.168, 15.768], [8.362, 8.432, 20.824], [6.372, 4.285, 21.245], [3.024, 5.548, 19.642], [8.31, 9.799, 19.429], [8.156, 8.442, 22.948], [6.358, 6.735, 17.79], [1.146, 5.721, 23.14], [9.898, 9.857, 23.434], [1.148, 8.442, 22.947], [1.26, 3.081, 20.715], [2.316, 2.71, 18.942], [9.901, 8.489, 24.91], [2.896, 8.491, 24.904], [8.146, 1.946, 24.526], [2.894, 3.243, 24.896], [3.212, 0.921, 17.288], [4.7, 2.823, 20.85], [9.895, 3.242, 24.901], [4.645, 0.472, 23.137], [9.761, 4.361, 21.269], [0.378, 4.7, 15.492], [4.583, 9.703, 19.433], [10.39, 2.356, 17.977], [2.962, 0.494, 19.209], [9.655, 5.574, 19.497], [4.648, 5.725, 23.132], [7.977, 1.654, 18.995], [6.394, 3.242, 24.891], [8.041, 4.231, 19.238], [2.894, 9.859, 23.43], [6.435, 0.196, 19.473], [2.901, 6.048, 24.949], [6.444, 1.658, 21.045], [8.148, 0.469, 23.141], [0.83, 0.016, 19.403], [7.818, 6.62, 20.179], [2.839, 9.678, 21.279], [2.896, 0.802, 24.952], [10.195, 7.44, 20.117], [1.144, 0.47, 23.142], [4.643, 3.198, 22.937], [6.396, 9.86, 23.429], [1.428, 7.029, 16.418], [6.398, 6.048, 24.948], [5.548, 3.575, 16.751], [8.152, 3.193, 22.939], [8.149, 5.722, 23.137], [3.785, 2.792, 17.575], [4.408, 8.364, 20.865], [4.644, 1.948, 24.521], [4.649, 7.195, 24.527], [9.897, 6.047, 24.953], [9.898, 4.608, 23.425], [2.928, 1.752, 21.032], [1.148, 7.194, 24.532], [2.992, 4.352, 21.281], [6.399, 8.49, 24.901], [6.527, 2.32, 14.45], [4.647, 8.447, 22.945], [6.394, 0.802, 24.95], [1.075, 8.778, 20.723], [6.544, 3.81, 15.26], [2.956, 5.279, 17.566], [2.375, 8.958, 18.195], [7.016, 8.168, 16.831], [0.954, 9.676, 15.553], [7.826, 3.712, 11.629], [9.984, 1.924, 20.55], [8.68, 8.068, 17.225], [2.116, 5.01, 15.933], [4.685, 6.997, 13.949], [5.78, 5.066, 14.259], [9.061, 6.512, 14.922], [1.528, 9.993, 12.464], [9.566, 0.086, 17.09], [4.855, 1.658, 19.082], [7.909, 9.572, 15.213], [9.625, 5.62, 17.525], [7.989, 7.665, 13.526], [6.363, 9.682, 17.568], [2.948, 5.768, 14.622], [2.75, 3.345, 15.848], [9.576, 10.226, 15.224], [2.537, 7.292, 20.51], [2.148, 8.633, 16.445], [9.735, 0.981, 18.732], [9.91, 9.612, 21.442], [4.881, 6.594, 20.115], [6.403, 9.281, 21.155], [3.624, 8.412, 15.506]]}, "structure_after_r2SCAN": {"cell_angstrom": [10.5, 10.5, 30.0], "elements": "O O O Si O O Si O O Si Si Si O O Si Si O Si O Si O Si Si Si O O Si O Si O O O Si Si O O Si O O Si O O Si O O O O O O O O O O Si O Si Si O O Si O O O O O O O O Si O O O O O O O Hf Hf Hf Hf Hf Hf O Hf O Hf O O O O Hf O Hf O O O Hf O O Hf O O O O O O Hf Hf O O O O Hf Hf O O O O O O O O O O Hf O O O O O Hf Hf Hf Hf O Hf O Hf O O O O O Hf W O O W O O O O W Lu O O O O O O O Lu O O O W O W W O O O O", "tags": "10010000100000111011110111110010001010000100001011110011000110000111010121122221211111121222112222112211111121212121211121222121221122221212122111111111111111111111111111111", "positions_angstrom": [[9.396, 1.141, 14.604], [1.394, 6.51, 7.302], [8.62, 4.161, 5.044], [0.554, 6.337, 10.736], [8.257, 10.079, 8.584], [5.277, 7.773, 5.516], [3.845, 8.242, 6.084], [9.301, 0.424, 6.483], [5.039, 8.357, 9.99], [4.896, 7.31, 8.795], [1.675, 0.043, 8.67], [8.517, 4.153, 8.172], [9.757, 8.275, 7.216], [2.667, 0.768, 7.633], [8.285, 10.215, 10.228], [7.063, 2.42, 10.917], [5.69, 2.164, 11.763], [6.628, 7.547, 6.37], [4.398, 5.926, 9.478], [2.792, 0.117, 11.648], [4.035, 2.101, 9.75], [0.179, 9.106, 12.044], [4.367, 3.67, 6.087], [5.52, 8.965, 11.391], [9.681, 9.089, 13.379], [10.09, 5.17, 11.3], [8.471, 5.056, 11.105], [0.617, 7.569, 11.82], [2.022, 5.938, 5.919], [6.277, 7.185, 7.937], [9.714, 9.64, 10.839], [3.202, 4.806, 5.953], [3.911, 0.792, 6.622], [8.727, 9.536, 7.134], [6.52, 2.675, 9.394], [3.847, 7.892, 7.688], [9.265, 5.228, 15.793], [3.892, 2.138, 5.664], [4.679, 3.568, 7.676], [0.535, 7.675, 8.022], [0.061, 2.708, 6.213], [8.142, 1.228, 10.78], [7.195, 4.681, 5.715], [7.486, 8.92, 6.302], [1.434, 8.998, 8.266], [0.747, 5.16, 5.202], [0.813, 4.549, 19.514], [3.81, 9.864, 5.842], [-0.017, 7.04, 9.399], [7.028, 9.509, 10.996], [5.856, 8.143, 12.74], [3.063, 1.659, 12.105], [7.202, 4.192, 7.253], [10.064, 4.243, 5.864], [7.818, 6.297, 11.852], [3.527, 5.605, 10.828], [5.148, 2.332, 8.605], [7.341, 6.294, 5.654], [0.371, 0.977, 8.469], [4.168, 2.549, 11.301], [2.256, 0.036, 10.144], [2.702, 7.331, 5.33], [9.688, 4.899, 7.315], [8.979, 2.593, 8.289], [5.714, 4.137, 5.237], [1.962, 5.65, 10.42], [3.894, 4.125, 11.408], [8.239, 4.985, 9.503], [9.943, 1.676, 7.337], [3.758, 6.664, 11.984], [5.21, 1.019, 7.618], [4.24, 9.905, 11.818], [9.613, 0.434, 24.813], [4.38, 3.864, 19.087], [6.356, 7.243, 15.099], [0.864, 2.828, 22.797], [2.616, 4.245, 23.278], [0.863, 1.582, 24.385], [7.869, 6.827, 24.388], [6.102, 5.114, 19.245], [6.115, 4.246, 23.278], [7.85, 2.625, 20.642], [8.046, 4.121, 15.613], [8.092, 8.109, 20.679], [6.1, 3.956, 21.097], [2.741, 5.211, 19.508], [8.04, 9.52, 19.329], [7.875, 8.076, 22.806], [5.967, 6.492, 17.706], [0.865, 5.355, 22.998], [9.616, 9.491, 23.291], [0.867, 8.077, 22.805], [1.003, 2.721, 20.561], [2.072, 2.389, 18.789], [9.619, 8.123, 24.768], [2.615, 8.125, 24.761], [7.865, 1.58, 24.383], [2.613, 2.878, 24.753], [2.981, 0.658, 17.105], [4.42, 2.492, 20.701], [9.614, 2.876, 24.758], [4.364, 0.107, 22.994], [9.452, 4.037, 21.128], [0.172, 4.462, 15.292], [4.324, 9.403, 19.312], [10.129, 2.081, 17.917], [2.711, 0.188, 18.99], [9.392, 5.263, 19.35], [4.366, 5.359, 22.99], [7.713, 1.363, 18.848], [6.112, 2.876, 24.749], [7.767, 3.934, 19.073], [2.613, 9.493, 23.287], [6.163, -0.103, 19.339], [2.62, 5.682, 24.806], [6.167, 1.336, 20.914], [7.867, 0.103, 22.999], [0.588, -0.273, 19.296], [7.544, 6.302, 20.021], [2.566, 9.32, 21.166], [2.614, 0.437, 24.809], [9.919, 7.124, 19.982], [0.862, 0.105, 23.0], [4.362, 2.833, 22.795], [6.114, 9.494, 23.286], [1.29, 6.744, 16.276], [6.116, 5.683, 24.806], [5.328, 3.339, 16.624], [7.87, 2.828, 22.797], [7.867, 5.356, 22.994], [3.546, 2.54, 17.415], [4.133, 8.04, 20.718], [4.363, 1.583, 24.379], [4.368, 6.829, 24.384], [9.615, 5.681, 24.81], [9.616, 4.242, 23.283], [2.661, 1.412, 20.884], [0.866, 6.828, 24.389], [2.723, 4.01, 21.144], [6.117, 8.125, 24.758], [6.448, 2.084, 14.367], [4.366, 8.081, 22.802], [6.112, 0.436, 24.807], [0.805, 8.474, 20.556], [6.348, 3.592, 15.14], [2.687, 4.886, 17.426], [2.168, 8.706, 18.045], [6.726, 7.878, 16.769], [0.815, 9.431, 15.44], [7.847, 3.643, 11.628], [9.702, 1.585, 20.463], [8.356, 7.745, 17.249], [1.918, 4.708, 15.741], [4.554, 6.782, 13.843], [5.545, 4.781, 14.096], [9.022, 6.455, 14.836], [1.508, 9.966, 12.452], [9.425, -0.254, 17.028], [4.6, 1.364, 18.922], [7.785, 9.384, 15.128], [9.479, 5.372, 17.388], [7.886, 7.598, 13.443], [6.102, 9.446, 17.426], [2.806, 5.506, 14.488], [2.548, 3.044, 15.629], [9.441, 10.032, 15.113], [2.263, 6.995, 20.266], [1.992, 8.353, 16.297], [9.471, 0.679, 18.628], [9.64, 9.275, 21.303], [4.601, 6.229, 20.064], [6.127, 8.944, 21.02], [3.505, 8.156, 15.411]]}, "run_times": ["melt and quench of 2 cells with the learned potential PET-MAD, 64 runs (173 atoms): 2,756 to 6,761 s each on 4 vCPUs (AMD EPYC, Intel Xeon).", "r²SCAN relaxation, 127 runs (173 atoms): 136 to 1,190 s each on 16 vCPUs (AMD EPYC, Intel Xeon).", "HSE06 single point, 4 runs (173 atoms): 491 to 932 s each on 16 vCPUs (AMD EPYC, Intel Xeon)."]}